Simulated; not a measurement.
{"formula": "Nb3Co8Pt", "space_group": "P3m1", "property": "magnetic ground state among collinear orders", "method": {"name": "r²SCAN", "program": "dft", "known_error": "On metals of V to Ni other than oxides and halides in our tests, it told rightly whether a magnet has a net moment or is an antiferromagnet in 82 of 96, made strong magnets' net moments 14% too large on average, and gave moments to 13 of 22 that have no magnetic order. Its competing phases and elements may have used any of our builds. Put on one zero, their energies agreed within 0.13 meV per atom in nine of ten, but about one magnetic run in fifty ended in another state."}, "notes": ["The moments are spins alone, and a site's is that within a sphere whose radius is about 0.4 of its atom's shortest bond.", "A label such as Nb1 counts that element's sites, in the structure's order.", "The values with spin–orbit coupling rest on a further run, with no atom moved and the spins started along c. All the others leave it out.", "Moments that are too large can reverse the polarisation's sign, as they do in iron.", "r²SCAN puts the magnetic metals Cr, Fe and Co too low in energy beside many of their compounds, so one that has been made can seem unstable, most of all where that element is among its competing phases.", "In our tests r²SCAN made most magnetic metals' net moments too large, a few by over half. A weak moment can be several times too large, and even a large one may not be real."], "caution": "Some of these results are doubtful; see the notes after them.", "structure": {"cell": {"a": 4.761, "c": 7.8}, "sites": [["Nb", "1a", 0, 0, 0], ["Nb", "1a", 0, 0, 0.3789], ["Nb", "1b", "1/3", "2/3", 0.5167], ["Co", "1c", "2/3", "1/3", 0.4443], ["Co", "1c", "2/3", "1/3", 0.9447], ["Co", "3d", 0.4964, 0.5036, 0.1937], ["Co", "3d", 0.8357, 0.1643, 0.6951], ["Pt", "1b", "1/3", "2/3", 0.8839]], "relaxed_in": "r²SCAN", "starting_structure": "a calculated one from the Alexandria database"}, "values": {"magnetic_order": "ferromagnetic", "kind_of_order_is_decided_in_this_method": true, "net_moment_μB_per_formula_unit": 13.77, "magnetisation_T": 1.05, "site_moments_μB": {"Nb1": -0.24, "Nb2": 0.34, "Co1": 1.85, "Co2": 1.82, "Co3": 1.78, "Co4": 1.84, "Pt": 0.13}, "spin_polarisation_at_fermi_level_percent": -20, "with_spin_orbit": {"sizes_of_spin_moments_μB": {"Nb": {"from": 0.0, "to": 0.33}, "Co": 1.81}, "net_spin_moment_μB_per_formula_unit": 13.69}, "without_it_on_the_same_k_points": {"sizes_of_spin_moments_μB": {"Nb": {"from": 0.0, "to": 0.34}, "Co": 1.81}, "net_spin_moment_μB_per_formula_unit": 13.68}, "list_of_orders": [{"order": "parallel spins", "energy_meV_per_magnetic_atom": 0}, {"order": "spins opposed in none of the Co2–Co4 pairs at 2.39 Å, none of the Co2–Co3 pairs at 2.40 Å, none of the Co1–Co4 pairs at 2.40 Å and all of the Co1–Co3 pairs at 2.41 Å", "energy_meV_per_magnetic_atom": 11.6}, {"order": "spins opposed in none of the Co2–Co4 pairs at 2.39 Å, all of the Co2–Co3 pairs at 2.40 Å, none of the Co1–Co4 pairs at 2.40 Å and all of the Co1–Co3 pairs at 2.41 Å", "energy_meV_per_magnetic_atom": 37}]}, "ground_state": {"method": "r²SCAN", "program": "dft", "energy_above_hull_meV_per_atom": 8}, "notes_on_the_results": {"notes": ["By their coarse meshes of k-points, the list's energies can be several meV off.", "The polarisation is averaged over about 0.1 eV, and is negative since it favours the minority spin.", "This is the lowest state found from 20 collinear starts. The list's distances and energies, per Co, are from rougher runs with fewer k-points, on the structure relaxed from parallel spins. With the two compared states relaxed and with the full k-points, the best other state lies 7.1 meV per Co higher. The list leaves out further states, from +40 up."]}}